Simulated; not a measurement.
{"formula": "NaCeAu2P2", "space_group": "P-3m1", "property": "relaxed structure and formation energy", "method": {"name": "r²SCAN", "program": "dft", "known_error": "On compounds other than oxides and halides in our tests, it missed measured formation enthalpies by 0.06 eV per atom and volumes by 1.6% on average. Its competing phases and elements may have used any of our builds. Put on one zero, their energies agreed within 0.13 meV per atom in nine of ten, but about one magnetic run in fifty ended in another state."}, "notes": ["A learned potential took the relaxation's first steps, and DFT finished it. No distortion of lower symmetry was looked for, except any that an order of spins or orbitals brings, so the crystal may be unstable against one.", "The values with spin–orbit coupling rest on a further run, with no atom moved and the spins started along c. All the others leave it out.", "The hull is built from a list of measured and predicted phases of these elements, in the same method. Most of those were relaxed by a learned potential and then loosely by DFT, which in a few left the potential's cell as it was.", "In our tests the cohesive energies of 22 transition metals missed by 0.4 eV per atom on average, and a compound carries its elements' errors in proportion.", "The states at the Fermi level are averaged over about 0.1 eV.", "The formation energy is relative to bcc Na, fcc Ce, fcc Au and black P (measured enthalpies usually start from red P or else from white P, which lies higher).", "Our list of phases has no other structure of this formula, so none was compared.", "r²SCAN leaves the 4f electron of trivalent Ce at the Fermi level, which can make an insulator a metal. A partly filled 4f shell has several states in r²SCAN, and a calculation can end in one that is up to 0.1 eV per atom above the lowest.", "r²SCAN can give a metal moments that are too large, or that the real one lacks, and can choose the wrong order.", "The moment on Ce is the spin alone, without the orbital moment, which opposes the spin and is usually larger."], "caution": "Some of these results are doubtful; see the notes after them.", "values": {"formation_energy_eV_per_atom": -0.848, "energy_above_hull_meV_per_atom": 0, "cohesive_energy_eV_per_atom": 3.96, "band_gap_eV": 0.0, "states_at_fermi_level_per_eV_per_atom": 0.07, "unenhanced_sommerfeld_coefficient_mJ_per_K2_per_mol_of_atoms": 0.16, "density_g_per_cm3": 8.11, "volume_Å3_per_atom": 21.11, "magnetic_order": "ferromagnetic", "kind_of_order_is_decided_in_this_method": false, "net_moment_μB_per_formula_unit": 1.03, "formation_energy_with_spin_orbit_eV_per_atom": -0.857, "band_gap_with_spin_orbit_eV": 0.0, "states_at_fermi_level_with_spin_orbit_per_eV_per_atom": 0.08, "dimensions_of_bonding": 3, "is_polar": false, "nearest_neighbours_Å": {"Au–P": 2.48, "Ce–P": 3.08, "Na–Au": 3.13}, "neighbours": {"Na": "6 Au at 3.13 Å and 6 P at 3.28 Å [NaP₆ octahedron, angles 81 to 99°]", "Ce": "6 P at 3.08 Å and 6 Au at 3.22 Å [CeP₆ octahedron]", "Au": "3 P at 2.48 Å, 3 Na at 3.13 Å and 3 Ce at 3.22 Å [AuP₃ trigonal plane]", "P": "3 Au at 2.48 Å, 3 Ce at 3.08 Å and 3 Na at 3.28 Å"}, "lowest_mixture_of_other_formulas": [{"formula": "NaAu2P", "space_group": "I4_1/amd", "share_of_atoms": 0.667, "formation_energy_eV_per_atom": -0.388, "structure_is_from": "our own calculations"}, {"formula": "CeP", "space_group": "Fm-3m", "share_of_atoms": 0.333, "formation_energy_eV_per_atom": -1.767, "structure_is_from": "the Materials Project"}], "energy_above_that_mixture_meV_per_atom": 0}, "structure": {"cell": {"a": 4.27, "c": 8.021}, "sites": [["Na", "1a", 0, 0, 0], ["Ce", "1b", 0, 0, 0.5], ["Au", "2d", "1/3", "2/3", 0.2409], ["P", "2d", "1/3", "2/3", 0.7306]], "relaxed_in": "r²SCAN", "before_relaxation": {"source": "a calculated one, made by putting other elements into a structure from the Materials Project or the Crystallography Open Database and relaxing it with the learned potential PET-OMat", "space_group": "P-3m1", "cell": {"a": 4.274, "c": 8.14}, "sites": [["Na", "1a", 0, 0, 0], ["Ce", "1b", 0, 0, 0.5], ["Au", "2d", "1/3", "2/3", 0.2485], ["P", "2d", "1/3", "2/3", 0.7168]]}}, "notes_on_the_results": {"notes": ["Through its 6 P, Na shares faces with 2 Ce, edges with 6 Na and 6 Au, and corners with 12 Ce and 6 Au. Through its 6 P, Ce shares faces with 2 Na, edges with 6 Ce and 6 Au, and corners with 12 Na and 6 Au. Through its 3 P, Au shares edges with 3 Na and 3 Ce, and corners with 3 Na, 3 Ce and 6 Au (Au–P–Au 119°).", "The magnetic order is undecided, since the lowest states are too close to rank with confidence.", "It has no gap, as the valence and conduction bands overlap, by at least 0.48 eV.", "With spin–orbit coupling it has no gap, as the valence and conduction bands, of both spins together, overlap by at least 0.46 eV. Without it there is none, as they overlap by at least 0.48 eV. The two overlaps come from different k-points, so a change in them needn't all be the coupling's."]}, "run_times": {"relaxation_and_ground_state": ["r²SCAN single point, 7 runs (6 atoms, spin-polarised): from 27 s (81 k-points) to 2.7 min (882 k-points) on 4 vCPUs (Intel Xeon), summing to 9.0 min.", "r²SCAN single point, 6 runs (spin-polarised): from 14 s (12 atoms, 225 k-points, light settings) to 3.9 min (24 atoms, 216 k-points) on 16 vCPUs (Intel Xeon), summing to 9.2 min.", "r²SCAN relaxation (6 atoms, 375 k-points, spin-polarised, 6 steps): 66 s on 16 vCPUs (Intel Xeon).", "r²SCAN single point (6 atoms, 405 k-points, light settings): 12 s on 4 vCPUs (Intel Xeon).", "r²SCAN single point with band energies, 2 runs (6 atoms, 864 k-points, spin-polarised): 63 s (bands at 208 k-points) and 84 s (bands at 717 k-points) on 16 vCPUs (Intel Xeon).", "r²SCAN single point with band energies, 2 runs (6 atoms, 864 k-points, spin-polarised): 1.9 min (bands at 21 k-points) and 2.6 min (bands at 12 k-points) on 4 vCPUs (Intel Xeon).", "r²SCAN single point with density of states (6 atoms, 196 k-points, 1,568-point k-mesh for the density of states, spin-polarised): 27 s on 16 vCPUs (Intel Xeon).", "r²SCAN+SOC single point with density of states (6 atoms, 196 k-points, 1,568-point k-mesh for the density of states): 3.2 min on 16 vCPUs (Intel Xeon).", "r²SCAN+SOC single point with band energies (6 atoms, 196 k-points, bands at 11 k-points): 7.1 min on 4 vCPUs (Intel Xeon).", "Together these used 5.8 vCPU-hours."]}}